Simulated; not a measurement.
{"formula": "Li2In2SiSe6", "space_group": "Cc", "property": "relaxed structure and ground state", "method": {"name": "r²SCAN0", "program": "dft", "in_general": "The crystal is relaxed with density functional theory in a plane-wave PAW code, using r²SCAN0, a hybrid of r²SCAN with a quarter of exact exchange, with spin. DFT starts from a learned potential's guess (PET-MAD or PET-OMat) where that lies near the starting structure, and from the starting structure too where the guess goes far. A few collinear magnetic orders are tried wherever a moment survives, and the relaxation keeps the starting symmetry unless such an order lowers it. All this is at 0 K, for perfectly ordered crystals, without zero-point energy, spin–orbit coupling, a Hubbard U or long-range dispersion forces. Here r²SCAN relaxes each crystal first and searches its magnetic orders. r²SCAN0 then relaxes it again on a coarser k-mesh, and its energy is corrected to the usual mesh by the change that r²SCAN shows between the two. In HSE06, where we tested it, that leaves an error of about 2 meV per atom in an insulator, and up to 20 in a metal. Where both functionals give a crystal no moments and a gap of over 0.15 eV, and r²SCAN shows that the coarser mesh displaces its structure, that is corrected in the same way."}, "structure": {"cell": {"a": 12.711, "b": 7.432, "c": 12.648, "beta": 109.68}, "sites": [["Li", "4a", 0, 0.1009, 0], ["Li", "4a", 0.2073, 0.2964, 0.6614], ["In", "4a", 0.0186, 0.4069, 0.3089], ["In", "4a", 0.3432, 0.0662, 0.0057], ["Si", "4a", 0.2725, 0.231, 0.2492], ["Se", "4a", 0.014, 0.2569, 0.4917], ["Se", "4a", 0.1992, 0.2572, 0.0615], ["Se", "4a", 0.2039, 0.0178, 0.802], ["Se", "4a", 0.2242, 0.4777, 0.3265], ["Se", "4a", 0.3945, 0.2302, 0.6199], ["Se", "4a", 0.4597, 0.246, 0.3034]], "relaxed_in": "r²SCAN0", "starting_structure": "a measured one from the Crystallography Open Database", "before_relaxation": {"space_group": "Cc", "cell": {"a": 12.621, "b": 7.379, "c": 12.58, "beta": 109.7}, "sites": [["Li", "4a", 0, 0.099, 0], ["Li", "4a", 0.2094, 0.312, 0.6569], ["In", "4a", 0.0208, 0.4053, 0.3112], ["In", "4a", 0.3433, 0.0672, 0.0079], ["Si", "4a", 0.2745, 0.2318, 0.2524], ["Se", "4a", 0.0157, 0.2563, 0.4948], ["Se", "4a", 0.1995, 0.2632, 0.0634], ["Se", "4a", 0.2034, 0.0186, 0.8032], ["Se", "4a", 0.2287, 0.4793, 0.3331], ["Se", "4a", 0.3962, 0.2323, 0.6213], ["Se", "4a", 0.4631, 0.2473, 0.3029]]}}, "values": {"volume_Å3_per_atom": 25.57, "density_g_per_cm3": 4.4, "formation_energy_eV_per_atom": -0.989, "band_gap_eV": 3.48, "least_direct_gap_eV": 3.48, "magnetic_order": "none"}, "measured": ["Measured at an unlisted temperature: a = 12.621 Å, b = 7.379 Å, c = 12.580 Å and β = 109.70° (Yin et al., Inorganic Chemistry, 2012; COD 4329225). The relaxed volume is 2.0% larger. In the measured cell, the relaxed fractional coordinates put every atom within 0.14 Å of its measured place."], "notes_on_the_results": {"notes": ["Relaxed Li₂In₂SiSe₆: space group Cc, 22 atoms in the primitive cell, 25.57 Å³ per atom, 4.40 g/cm³", "Neighbours: Li1 and Li2 have 4 Se at 2.62 to 2.74 Å [LiSe₄, with angles of 87 to 123°]. In1 and In2 have 4 Se at 2.59 to 2.62 Å [InSe₄ tetrahedron, angles 92 to 118°]. Si has 4 Se (1 at 2.24, 2 at 2.25 and 1 at 2.26 Å) [SiSe₄ tetrahedron, angles 104 to 115°]. Se1 and Se5 have 2 In at 2.59 Å and 2 Li at 2.65 to 2.68 Å. Se2, Se3, Se4 and Se6 have 1 Si at 2.24 to 2.26 Å, 1 In at 2.59 to 2.62 Å and 1 Li at 2.62 to 2.74 Å. The shortest Li–Si distance is 3.69 Å, In–Si 3.70 Å and In–In 3.87 Å.", "DFT ends in this structure both from the starting structure and from a learned potential's guess.", "Formation energy: −0.989 eV per atom, from bcc Li (space group Im-3m), tetragonal In (space group I4/mmm), Si (space group Fd-3m) and trigonal Se (space group P3_121).", "Magnetism: no moments.", "r²SCAN had relaxed the crystal to 25.88 Å³ per atom.", "Band gap (r²SCAN0): 3.48 eV, direct, at Γ. On this structure r²SCAN's gap is 2.07 eV, and direct."]}, "run_times": {"this_calculation": ["The learned potential PET-MAD, first guess at the structure, which DFT may not use (22 atoms): 19 s on 4 vCPUs (AMD EPYC).", "r²SCAN single point, 2 runs (22 atoms): 14 s (15 k-points) and 38 s (18 k-points, spin-polarised) on 4 vCPUs (AMD EPYC).", "r²SCAN single point, 3 runs (22 atoms): from 14 s (75 k-points) to 36 s (24 k-points, spin-polarised) on 16 vCPUs, summing to 85 s.", "r²SCAN relaxation, 2 runs (22 atoms, 5 steps): 25 s (15 k-points) and 29 s (18 k-points) on 16 vCPUs (Intel Xeon).", "r²SCAN0 relaxation (22 atoms, 15 k-points, 7 steps): 3.0 min on 16 vCPUs (Intel Xeon).", "r²SCAN single point with band energies (22 atoms, 18 k-points, bands at 52 k-points): 56 s on 16 vCPUs (Intel Xeon).", "r²SCAN single point with band energies (22 atoms, 18 k-points, bands at 5 k-points): 21 s on 4 vCPUs (AMD EPYC).", "r²SCAN0 single point with band energies (22 atoms, 18 k-points, bands at 1 k-point): 48 s on 32 vCPUs (AMD EPYC).", "Together these used 2.2 vCPU-hours."]}}